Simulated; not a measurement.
{"formula": "In2Te3", "space_group": "I4_1md", "property": "point defect", "of": {"defect": "Zn on In's site"}, "method": {"name": "HSE06 supercell at one k-point, with the atoms held where r²SCAN+rVV10 left them after a search in PBEsol, and corrected for its size", "program": "VASP 6.6.1, with our DFT code for the band gap and the permittivities, and pydefect 0.10.1 for the correction", "known_error": "Only two deep acceptors' levels were checked, which were 0.06 and 0.13 eV deeper than measured; it binds localised holes less deeply than our study in r²SCAN, by up to 2 eV in the widest gaps."}, "notes": ["Charges from +1 to −1 were calculated, in a supercell of 50 atoms whose images lie 12.4 Å apart. There, at one mean-value k-point, away from Γ, VASP relaxed ten defect structures with PBEsol, and then, with r²SCAN+rVV10, the best at each charge that the defect held. A relaxation stops, often at its first step in the second functional, once it is predicted to gain under 4 meV more in the first or 8 meV in the second, and that gain is counted. One that runs out of steps may have up to 50 meV left. The size correction (after Kumagai and Oba) uses a static permittivity of 8.1 to 9.8 by axis.", "This Zn has no valence electron left to give once the defect's charge is −1, so at +1 the further holes are on the host's atoms. Only the nearest neighbours are listed, so longer bonds may be left out.", "The remaining notes are on the crystal's structure and ground state.", "The gap in r²SCAN+rVV10 is typically 20 to 30% too narrow, by our tests.", "With spin–orbit coupling a gap in r²SCAN+rVV10 is usually too narrow, so it needn't be nearer the real one than the gap without."], "caution": "Some of these results are doubtful; see the notes after them.", "structure": {"cell": {"a": 8.071, "c": 12.424}, "sites": [["In", "8b", 0, 0.2342, 0], ["Te", "4a", 0, 0, 0.6119], ["Te", "8b", 0, 0.2385, 0.2251]], "relaxed_in": "r²SCAN+rVV10", "starting_structure": "a calculated one from the Alexandria database"}, "values": {"host_band_gap_eV": 1.92, "stable_charges": null, "transition_levels": [{"charges": "+1/0", "above_valence_band_eV": null, "below_conduction_band_eV": null}, {"charges": "0/-1", "above_valence_band_eV": null, "below_conduction_band_eV": null}]}, "ground_state": {"method": "r²SCAN+rVV10", "program": "our DFT code", "energy_above_hull_meV_per_atom": 39, "magnetic_order": "none"}, "notes_on_the_results": {"notes": ["VASP then ran HSE06 on four of the defect's structures and on the perfect cell, with the atoms held. Those are the states that were stable in r²SCAN or might become so, and the hybrid hasn't tested any other charge. The valence-band top is the perfect cell's highest level, moved by r²SCAN's step from its k-point to the true top, and the gap of 1.9 eV is HSE06's by our DFT code. These values leave out spin–orbit coupling, which narrows the ground state's gap by 0.21 eV.", "As the Fermi level rises through the gap, the defect's charge seems to go from +1 to 0, then −1. (+1/0) isn't settled: at a charge of 0, the study in r²SCAN, with self-interaction taken out, traps its hole, and the hybrid binds it less than that study does, and by under 0.6 eV if at all, on a structure from that study. The charge of +1 may not be stable at all, since the state at a charge of 0 may lie lower. (0/−1) isn't settled: at a charge of 0, the study in r²SCAN, with self-interaction taken out, traps its hole, and the hybrid binds it less than that study does, and by under 0.6 eV if at all, on a structure from that study. Whatever that state's energy, the charges +1 and −1 cross 0.20 eV above the valence-band top and 1.71 eV below the conduction-band bottom, so the acceptor level is at least that deep.", "Counting from the valence-band top, the study from r²SCAN+rVV10's energies, in the same gap, has (0/−1) at 0.40 eV. That study's energy at a charge of 0 isn't plain r²SCAN's, whose self-interaction tends to spread a carrier. The trapped hole's energy is taken from its orbital, as calculated in the same structure without that carrier.", "At a charge of −1, it has 4 Te at 2.58 to 2.72 Å, where In had 4 Te at 2.75 to 2.85 Å. At a charge of +1, it has 4 Te at 2.54 to 2.85 Å, where In had 4 Te at 2.75 to 2.85 Å, and lies 0.9 Å off the site, and one Te atom has moved 1.3 Å off its site, and two Te have formed a bond of 2.80 Å.", "With self-interaction taken out, the study in r²SCAN traps a hole 0.40 eV from the valence-band top, at a charge of 0. Methods can differ by half an eV or more on such a carrier, even on one structure.", "These further numbers aren't settled. A state at a charge of 0 isn't counted, since a carrier is bound less than in r²SCAN with its self-interaction taken out. If it is counted, then by HSE06's own states, at +1, 0 and −1, (+1/0) lies 0.14 eV above the valence-band top, and (0/−1) lies 0.27 eV above the valence-band top.", "No starting structure put a second hole into the first one's distortion, so a state with two may lie lower than any here, which would deepen its level or add one.", "The remaining notes are on the crystal's structure and ground state.", "The crystal lies 39 meV per atom above another structure of this formula, one from our own calculations in space group Cc."]}, "run_times": {"this_property": ["Our DFT code, r²SCAN single point, 2 runs (10 atoms): 11 s (3×3×3 k-mesh) and 19 s (5×5×5 k-mesh) on 4 vCPUs (AMD EPYC).", "Our DFT code, r²SCAN single point with band energies, 2 runs (10 atoms, 3×3×3 k-mesh): 14 s (bands at 8 k-points) and 30 s (bands at 37 k-points) on 4 vCPUs (AMD EPYC).", "Our DFT code, HSE06 single point with band energies (10 atoms, 3×3×3 k-mesh, bands at 1 k-point): 50 s on 16 vCPUs (AMD EPYC).", "Our DFT code, r²SCAN single point with band energies (10 atoms, 75 k-points, bands at 4 k-points): 13 s on 4 vCPUs (AMD EPYC).", "Our DFT code, r²SCAN DFPT Γ-point phonons, permittivity and Born charges with their ground state (10 atoms, 75 k-points, further k-points of its own for the field's response): 72 s on 16 vCPUs (AMD EPYC).", "pydefect, finite-size charge corrections, 22 runs: 2 to 4 s each on 4 vCPUs, summing to 62 s.", "Its runs, timed or not, include those on the perfect crystal, and the semilocal search for the defect's structures."]}}